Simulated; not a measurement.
{"formula": "LiRhCl4", "space_group": "P2/m", "property": "Bader charges", "method": {"name": "r²SCAN+rVV10, with Bader's analysis of the density", "program": "our DFT code", "known_error": "In our tests on over 100 crystals, our DFT code's and VASP's mean charges of an element differed by 0.01 e in the median, and by about 0.3 e at most, in perchlorates, where our DFT code's match a calculation with all the electrons."}, "notes": ["Sites are numbered by element in the order of the structure's list, and are given only where an element's atoms differ by 0.05 e or more.", "A Bader charge is not an oxidation state: in a salt it's usually smaller, and in an alloy it also counts how the atoms share the space.", "Our own script averages the atoms' charges, and gives any maximum of the density on a bond between two like atoms of a non-metal or metalloid to those atoms.", "The remaining notes are on the crystal's structure and ground state.", "In our tests on compounds of Rh, Ir, Pd, Pt or Au with oxygen or a halogen, the gap in r²SCAN+rVV10 was typically 30 to 50% narrower than HSE06's, which may itself be too wide."], "values": {"mean_charges_e": {"Li": 0.9, "Rh": 1.01, "Cl": -0.48}, "charges_of_unlike_sites_e": {"Cl1": -0.38, "Cl2": -0.58}, "mean_basin_volumes_Å3": {"Li": 3.4, "Rh": 13.3, "Cl": 25.8}}, "structure": {"cell": {"a": 5.572, "b": 3.499, "c": 6.149, "beta": 90.8}, "sites": [["Li", "1a", 0, 0, 0], ["Rh", "1f", 0, 0.5, 0.5], ["Cl", "2m", 0.2335, 0, 0.6488], ["Cl", "2n", 0.2395, 0.5, 0.1873]], "relaxed_in": "r²SCAN+rVV10", "starting_structure": "a calculated one from the Alexandria database"}, "ground_state": {"method": "r²SCAN+rVV10", "program": "our DFT code", "energy_above_hull_meV_per_atom": 27, "magnetic_order": "none"}, "run_times": {"this_property": ["Our DFT code, r²SCAN+rVV10 single point with Bader charges (6 atoms, 320 k-points): 21 s on 4 vCPUs (Intel Xeon)."]}}